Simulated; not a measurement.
{"formula": "TaSe2", "space_group": "Pm", "property": "one free layer's structure and bands, and the energy to peel it off the crystal", "method": {"name": "r²SCAN+rVV10, with HSE06 for the gap that is marked so", "program": "dft", "known_error": "Layers with moments or a Hubbard U are all but untested against measurement, and in our tests of r²SCAN+rVV10 on others its exfoliation energies lay within the wide scatter of measurements for three crystals and 35% under the one measurement for a fourth, the gaps of 11 monolayers were on average a fifth narrower than tunnelling spectra give on a substrate (which itself narrows them), and the ionisation energies of three dichalcogenides were within 0.15 eV of the usual values on a substrate, so that with the narrow gaps their affinities came out 0.4 to 0.6 eV too large, while wide-gap BN's ionisation energy was 1.5 eV too small. Those tests were all without HSE06."}, "notes": ["The gap is called direct or indirect in the zone of the layer's magnetic cell.", "X lies along the layer's a, and Y along its b.", "Here k is in the reciprocal vectors of the layer's cell.", "The layer's other figures leave out spin–orbit coupling.", "The free layer keeps the order of spins that it has within the crystal, and no other was tried.", "The shortest contact between the crystal's layers is Se–Se.", "The layer was relaxed with about 14 Å of vacuum between its images, keeping its symmetry, and wasn't tested for distortions or unstable vibrations. Its cell is converged to about 0.3% by its stress, with any steps made between relaxations in fixed cells.", "The space group and the ground state are the bulk crystal's, as are the sizes of the errors in the later notes, though their warnings about the method hold for the layer too.", "The remaining notes are on the crystal's structure and ground state.", "The ground state's two gaps alone don't show whether spin–orbit coupling has inverted the bands.", "The magnetic orders were compared without spin–orbit coupling, which is strong on Ta, and can change which is lowest.", "r²SCAN+rVV10 can choose the wrong magnetic order, or give one to a crystal that really has none."], "caution": "Some of these results are doubtful; see the notes after them.", "structure": {"free_layer": {"layer_group_in_its_standard_setting": "pm2m", "cell": {"a": 3.456, "b": 11.938, "gamma": 90.0}, "columns": ["element", "x", "y", "height_Å", "moment_within_its_sphere_μB"], "atoms": [["Ta", 0.0, 0.0422, 0.0, 0.13], ["Ta", 0.0, 0.5422, 0.0, -0.13], ["Ta", 0.5, 0.2909, 0.0, 0.41], ["Ta", 0.5, 0.7909, 0.0, -0.41], ["Se", 0.0, 0.2079, -1.675, 0.0], ["Se", 0.0, 0.7079, -1.675, 0.0], ["Se", 0.5, 0.4578, -1.659, 0.01], ["Se", 0.5, 0.9578, -1.659, -0.01], ["Se", 0.5, 0.4578, 1.659, 0.01], ["Se", 0.5, 0.9578, 1.659, -0.01], ["Se", 0.0, 0.2079, 1.675, 0.0], ["Se", 0.0, 0.7079, 1.675, 0.0]], "relaxed_in": "r²SCAN+rVV10"}, "bulk_crystal": {"cell": {"a": 5.969, "b": 3.456, "c": 6.794, "beta": 107.12}, "sites": [["Ta", "1a", 0, 0, 0], ["Ta", "1b", 0.4974, 0.5, 0.9999], ["Se", "1a", 0.245, 0, 0.7424], ["Se", "1a", 0.4179, 0, 0.258], ["Se", "1b", 0.7457, 0.5, 0.7447], ["Se", "1b", 0.9169, 0.5, 0.2558]], "relaxed_in": "r²SCAN+rVV10", "starting_structure": "a calculated one from the Alexandria database"}}, "values": {"exfoliation_energy_meV_per_Å2": 22.4, "exfoliation_energy_meV_per_atom": 77, "layer_band_gap_eV": 0.31, "layer_gap_is_direct": null, "layer_least_direct_gap_eV": 0.38, "layer_least_direct_gap_at": "Γ", "layer_band_gap_hse06_eV": 0.66, "layer_band_gap_with_spin_orbit_eV": 0.16, "layer_ionisation_energy_eV": 5.68, "layer_electron_affinity_eV": 5.38, "layer_magnetic_order": "antiferromagnetic", "layer_thickness_between_outermost_nuclei_Å": 3.35, "layer_strain_when_freed_percent": 0.0, "layer_spacing_in_the_crystal_Å": 6.49, "shortest_contact_between_layers_Å": 3.73}, "ground_state": {"method": "r²SCAN+rVV10", "program": "dft", "energy_above_hull_meV_per_atom": 0, "magnetic_order": "antiferromagnetic"}, "notes_on_the_results": {"notes": ["The layer's gap comes out indirect, with its valence top at a point near k = (0.12, 0.5) and its conduction bottom at a point 0.8 of the way from Γ to X, but by under 0.1 eV, too little for the method to settle.", "In HSE06, by the DFT code, at the same positions and without spin–orbit coupling, the layer's gap is 0.66 eV. The crystal's gap in HSE06 is 0.49 eV.", "In the DFT code's r²SCAN+rVV10, the layer's gap is 0.16 eV with spin–orbit coupling and 0.31 eV without. The gaps alone don't show whether it has inverted the bands. The run with the coupling was started with the spins along the layer's normal.", "The cell given is the layer's magnetic one, with 2 times the area of its chemical cell.", "The remaining notes are on the crystal's structure and ground state.", "The crystal's structure is within 0.1 Å of space group R3m.", "The crystal's relaxation began in space group Fmm2 with 3 atoms in the primitive cell, and didn't keep that symmetry.", "Calculated moments can open a gap as narrow as this crystal's in one that is really a metal, as r²SCAN's do in TaSe₂, though a real gap may also be wider."]}, "run_times": {"this_property": ["r²SCAN+rVV10 single point, 4 runs (12 atoms, spin-polarised): from 13 s (27 k-points, cell with vacuum) to 25 s (162 k-points) on 16 vCPUs (AMD EPYC), summing to 76 s.", "r²SCAN+rVV10 single point (12 atoms, 27 k-points, spin-polarised, cell with vacuum): 32 s on 4 vCPUs (AMD EPYC).", "r²SCAN+rVV10 relaxation in a fixed cell, 3 runs (12 atoms, 27 k-points, spin-polarised, cell with vacuum, 4 steps): 13 to 14 s each on 16 vCPUs (AMD EPYC), summing to 41 s.", "r²SCAN+rVV10 single point with band energies, 5 runs (12 atoms, spin-polarised, cell with vacuum): from 15 s (20 k-points, bands at 16 k-points) to 62 s (27 k-points, bands at 63 k-points) on 16 vCPUs (AMD EPYC), summing to 3.4 min.", "HSE06 single point with band energies (12 atoms, 10 k-points, bands at 6 k-points, spin-polarised, cell with vacuum): 1.7 min on 32 vCPUs (AMD EPYC).", "HSE06 single point with band energies, 2 runs (12 atoms, 30 k-points, spin-polarised): 73 s (bands at 5 k-points) and 89 s (bands at 8 k-points) on 16 vCPUs (AMD EPYC).", "PBEsol+U single point, 2 runs (12 atoms, spin-polarised): 11 s (6 k-points, cell with vacuum) and 11 s (15 k-points) on 4 vCPUs (AMD EPYC).", "HSE06 single point (12 atoms, 10 k-points, spin-polarised, cell with vacuum): 27 s on 32 vCPUs (AMD EPYC).", "HSE06 single point (12 atoms, 30 k-points, spin-polarised): 31 s on 16 vCPUs (AMD EPYC).", "r²SCAN+rVV10+SOC single point with band energies, 2 runs (12 atoms, 20 k-points, cell with vacuum): 50 s (bands at 16 k-points) and 62 s (with a search for the band edges over many further k-points) on 16 vCPUs (AMD EPYC).", "Together these used 4.0 vCPU-hours."]}}